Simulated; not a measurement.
{"material": "amorphous As₂₁S₇₉", "nominal_atomic_percent": {"As": 21.0, "S": 79.0}, "how_its_cells_were_made": "A learned potential (a NEP) cooled 6 melts of about 100 atoms (starting temperature 1200 K) at 0.7 K/ps, under 0.3 GPa, and another, PET-MAD, annealed them. VASP, in r²SCAN+rVV10 without spin, then relaxed each glass's atoms and volume at 0 K. The melts were cooled under a load, which was chosen to bring six trial glasses near their measured densities. So fast a quench leaves more disorder than a real glass has, and the composition may really crystallise or unmix.", "cells": 6, "density": {"method": "The volume that VASP's r²SCAN+rVV10 gave after the learned potential's quench.", "known_error": "It was about 4% under the measured density in 32 chalcogenide glasses and films.", "g_per_cm3": 2.52}, "thermal_conductivity": {"method": "Calculated by the harmonic theory of Allen and Feldman, in r²SCAN+rVV10 without spin, by our plane-wave PAW DFT code. That relaxed each cell's atoms again at its volume, to 0.003 eV/Å, and found its force constants by perturbation theory, at 300 eV and Γ. They were interpolated to 4×4×4 wavevectors, with the long-ranged forces of the Born charges. Those forces are left out in cell 3, where the filled and empty levels at that k-point, which may be a defect's, lie within 0.5 eV, and the levels there are smeared by 0.05 eV. A mode's diffusivity sums its couplings to the others by the heat flux, and we gave that sum's delta function a Gaussian's standard deviation of 0.58 to 0.64 meV, which is four spacings of the lower half of the modes. The modes have Bose–Einstein statistics, and the structure is frozen at every temperature. Anharmonicity, the long free paths of sound waves, any electrons' heat and a film's interfaces are left out.", "known_error": "It usually reads low, and it failed its check on changes. For about 35 chalcogenide glasses and films at room temperature, it gave a median of about 0.75 of the measured value, and 0.6 to 1.15 for eight in ten. Most bulk selenides read about 0.7, as did Ge₂Sb₂Te₅, the best-measured film, while one laboratory's films and two Te-rich glasses mostly read high. It followed the changes among bulk Ge–Ga–Se glasses, but among like tellurides it did worse than assuming none. Other temperatures are unchecked, and many such glasses soften or crystallise below 600 K.", "numerical_tests": "In tests on about ten chalcogenide cells, another k-point moved the value at 300 K by up to 4%, and the recommended 500 eV by about 1% at most. Leaving out the Born charges' forces lowered it by 2 to 6%. VASP's force constants, with our own sum, gave 7% more in one cell. Twice the atoms moved GeSe₂'s by −1 ± 3%.", "cautions": ["Some of these results are doubtful; see the notes after them."], "at_300_k_w_per_m_k": 0.159, "its_standard_error_over_the_cells": 0.002, "by_cell_at_300_k_w_per_m_k": {"1": 0.161, "2": 0.161, "3": 0.156, "4": 0.167, "5": 0.158, "6": 0.153}, "thermal_diffusivity_at_300_k_mm2_per_s": 0.117, "by_temperature_w_per_m_k": {"100 K": 0.14, "150 K": 0.15, "200 K": 0.155, "250 K": 0.158, "300 K": 0.159, "400 K": 0.161, "500 K": 0.162, "600 K": 0.162}, "notes_on_the_results": {"cautions": ["In cell 3, some interpolated modes away from Γ are imaginary, and are left out."]}}, "minimum_thermal_conductivity": {"method": "Cahill and Pohl's formula, for comparison, with the speeds of sound from Voigt's averages of VASP's r²SCAN+rVV10 elastic constants. For those a learned potential proposed how the ions follow a strain.", "known_error": "It reads high. For about 35 chalcogenides, the value at 300 K was a median 1.3 times the measured one, and 1.1 to 2.1 for eight in ten. Such cells' Young's moduli average about 14% under the measured ones, so the speeds are probably a little low.", "longitudinal_and_transverse_speeds_km_per_s": [2.42, 1.24], "at_300_k_w_per_m_k": 0.3, "at_high_temperature_w_per_m_k": 0.31}, "thermodynamics": {"method": "Our harmonic sums over the same r²SCAN+rVV10 modes of our DFT code, at constant volume.", "known_error": "They weren't checked against measurements. They leave out anharmonicity, expansion, the glass transition and the configurational entropy.", "heat_capacity_j_per_g_k": {"100 K": 0.327, "150 K": 0.419, "200 K": 0.478, "250 K": 0.515, "300 K": 0.539, "400 K": 0.566, "500 K": 0.58, "600 K": 0.588}, "vibrational_entropy_at_300_k_j_per_k_and_mole_of_atoms": 33.5, "zero_point_energy_mev_per_atom": 40.4}, "vibrations": {"method": "Our sums over the same harmonic r²SCAN+rVV10 modes and Allen–Feldman diffusivities of our DFT code, with the cells pooled. A participation ratio is 1 where all atoms share a mode's energy equally.", "known_error": "They weren't checked against measurements. In four cells of various glasses, VASP's wavenumbers agreed within about 5 cm⁻¹ (root mean square). So small a cell describes the lowest band poorly, and overstates a localised mode's participation ratio.", "columns": ["per cent of the modes", "their mean diffusivity in mm²/s", "per cent of the conductivity at 300 K", "their mean participation ratio at Γ", "per cent of the infrared intensity at Γ, by the Born charges of cells 1, 2, 4, 5 and 6"], "by_wavenumber_per_cm": {"0 to 50": [12.5, 0.357, 43.0, 0.48, 0.4], "50 to 100": [17.8, 0.188, 32.0, 0.44, 1.6], "100 to 150": [12.6, 0.111, 13.0, 0.34, 3.0], "150 to 200": [10.5, 0.058, 5.6, 0.23, 4.5], "200 to 250": [8.3, 0.023, 1.7, 0.12, 3.6], "250 to 300": [3.9, 0.013, 0.4, 0.06, 15.0], "300 to 350": [10.5, 0.031, 2.6, 0.11, 45.9], "350 to 400": [10.0, 0.019, 1.4, 0.1, 16.7], "400 to 450": [4.2, 0.003, 0.1, 0.05, 2.9], "450 to 500": [7.4, 0.005, 0.2, 0.05, 4.9], "500 to 550": [2.1, 0.002, 0.0, 0.03, 1.1], "550 to 600": [0.2, 0.0, 0.0, 0.02, 0.2]}}, "dielectric_response": {"method": "Perturbation theory in r²SCAN+rVV10 by our DFT code, on one shifted k-point, with the ions' part from the harmonic modes at Γ. One soft mode can dominate that part in a cell, so these are medians over cells 1, 2, 4, 5 and 6.", "known_error": "These weren't checked against measurements, and defect levels in a quenched cell's gap can inflate them. In 99 chalcogenide cells the electronic constant was a median 6% above that of a method in VASP, and the static one 9%.", "electronic_dielectric_constant": 5.26, "static_dielectric_constant": 6.3, "mean_born_charges_e": {"As": 1.68, "S": -0.46}}, "run_times": ["r²SCAN+rVV10 relaxation, perturbation theory with a field and Allen–Feldman sums in our DFT code, 5 runs (97 to 104 atoms): 522 to 709 s each on 16 vCPUs (AMD EPYC).", "r²SCAN+rVV10 relaxation, perturbation theory and Allen–Feldman sums in our DFT code (103 atoms): 580 s on 16 vCPUs (AMD EPYC)."]}